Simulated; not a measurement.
{"formula": "Mg(ClO3)2·6H2O", "space_group": "P2_1/c", "property": "spin–orbit splittings at the band edges", "method": {"name": "r²SCAN with spin–orbit coupling", "program": "dft", "known_error": "In our tests on 11 semiconductors with no atom heavier than tellurium, r²SCAN's split-off energies were typically 5% under the measured ones (in Carrier and Wei, arXiv:cond-mat/0403409), while its gaps are usually too narrow, and its spin splittings have had only one test against measurement (Sakano et al., arXiv:1205.3005)."}, "notes": ["The bands, and so the gap, were made self-consistent with spin–orbit coupling, with no atom moved.", "The crystal has an inversion, which with time reversal keeps every level twofold, so no band's spins are split.", "Coordinates of k are in the reciprocal axes of the conventional cell.", "The remaining notes are on the crystal's structure and ground state.", "In a crystal of molecules, the gap in r²SCAN+rVV10 was typically 35 to 45% narrower than by G₀W₀ in our tests."], "values": {"r²SCAN_gap_without_the_coupling_eV": 6.24, "r²SCAN_gap_with_the_coupling_eV": 6.24, "valence_top_at": "Γ", "conduction_bottom_at": "zone-boundary point k = (0.5, 0, 0)", "valence_spin_splitting_meV": 0, "valence_spin_splitting_coefficient_α_eV_Å": 0, "conduction_spin_splitting_meV": 0, "conduction_spin_splitting_coefficient_α_eV_Å": 0}, "structure": {"cell": {"a": 6.281, "b": 6.448, "c": 13.424, "beta": 99.01}, "sites": [["Mg", "2a", 0, 0, 0], ["H", "4e", 0.0702, 0.089, 0.2031], ["H", "4e", 0.1688, 0.6483, 0.3439], ["H", "4e", 0.1758, 0.1651, 0.4214], ["H", "4e", 0.1647, 0.1114, 0.5337], ["H", "4e", 0.3484, 0.7094, 0.5854], ["H", "4e", 0.4161, 0.0266, 0.0786], ["Cl", "4e", 0.4766, 0.5527, 0.8018], ["O", "4e", 0.0412, 0.5716, 0.3553], ["O", "4e", 0.1054, 0.2023, 0.4785], ["O", "4e", 0.3, 0.3985, 0.8073], ["O", "4e", 0.313, 0.5782, 0.5508], ["O", "4e", 0.3205, 0.5417, 0.1447], ["O", "4e", 0.4301, 0.7645, 0.3631]], "relaxed_in": "r²SCAN+rVV10", "starting_structure": "a calculated one from the Materials Project"}, "ground_state": {"method": "r²SCAN+rVV10", "program": "dft", "energy_above_hull_meV_per_atom": 43, "magnetic_order": "none"}, "notes_on_the_results": {"notes": ["Without the coupling, neither edge is a threefold level that lies clear of the other bands, so no split-off energy is given."]}, "run_times": {"this_property": ["r²SCAN single point, 2 runs (54 atoms): 5 s (24 k-points) and 8 s (72 k-points) on 16 vCPUs (AMD EPYC).", "r²SCAN single point with band energies, 2 runs (54 atoms, 24 k-points): 8 s (bands at 22 k-points) and 13 s (bands at 56 k-points) on 16 vCPUs (AMD EPYC).", "r²SCAN+SOC single point with band energies (54 atoms, 24 k-points, with a search for the band edges over many further k-points): 26 s on 16 vCPUs (Intel Xeon).", "Together these used 16 vCPU-minutes."]}}